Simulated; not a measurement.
{"formula": "SrCrNiAs2", "space_group": "I-4m2", "property": "electric field gradients and quadrupole couplings", "method": {"name": "r²SCAN", "program": "our DFT code", "known_error": "In our tests on 74 crystals, none a known magnet or with a U, 83 quadrupole couplings lay typically 10% from the measured ones, but small ones can be far off, and in four salts with nearly degenerate d orbitals Fe's Mössbauer splittings were mostly 1.6 to 3 times too large."}, "notes": ["The gradients are for atoms at rest. Vzz is the tensor's principal value of largest size. A coupling is the size of eQVzz/h, for the isotope's tabulated quadrupole moment Q (Stone, IAEA, INDC(NDS)-0833, 2021).", "The gradient at Ni is less sure than the known error says. In our repeats of gradients over 0.3 × 10²¹ V/m² that passed our other checks, our DFT code's and VASP's sizes differed by over a quarter at 17 of 48 sites of Ni and 12 of 44 of Ir, against 4% of all others.", "The gradients are those of the magnetic state, whose order, uneven filling of the orbitals or slight distortion can give a site a gradient or an asymmetry that the structure's symmetry forbids. Where it makes a site's atoms differ, the largest is given. An NQR line leaves out the hyperfine field of that order, which would split it.", "The remaining notes are on the crystal's structure and ground state.", "r²SCAN can give a metal moments that are too large, or that the real one lacks, and can choose the wrong order."], "caution": "Some of these results are doubtful; see the notes after them.", "structure": {"cell": {"a": 3.943, "c": 12.622}, "sites": [["Sr", "2a", 0, 0, 0], ["Cr", "2c", 0, 0.5, 0.25], ["Ni", "2d", 0, 0.5, 0.75], ["As", "4e", 0, 0, 0.3609]], "relaxed_in": "r²SCAN", "starting_structure": "a calculated one from the Alexandria database"}, "values": {"sites": {"Sr": {"Vzz_1e21_V_per_m2": -1.79, "asymmetry": 0.0, "isotope": "87Sr", "quadrupole_coupling_size_MHz": 13.2, "highest_NQR_line_MHz": 2.2}, "Cr": {"Vzz_1e21_V_per_m2": 0.39, "asymmetry": 0.0, "isotope": "53Cr", "quadrupole_coupling_size_MHz": 1.41, "highest_NQR_line_MHz": 0.706}, "Ni": {"Vzz_1e21_V_per_m2": -1.4, "asymmetry": 0.0, "isotope": "61Ni", "quadrupole_coupling_size_MHz": 5.47, "highest_NQR_line_MHz": 2.74}, "As": {"Vzz_1e21_V_per_m2": 5.54, "asymmetry": 0.6, "Vzz_axis": "at right angles to c", "isotope": "75As", "quadrupole_coupling_size_MHz": 41.7, "highest_NQR_line_MHz": 22.1}}}, "ground_state": {"method": "r²SCAN", "program": "our DFT code", "energy_above_hull_meV_per_atom": 0, "magnetic_order": "ferrimagnetic"}, "notes_on_the_results": {"notes": ["By Löwdin's projections, As's p orbital along the axis of Vzz holds 1.30 electrons, and the two across it 1.32 each on average. These counts move charge from anions to cations, so they compare only between sites with like neighbours, and to about 0.03 electron. In our tests an imbalance of under 0.2 electron followed the gradient poorly.", "At Sr, Cr and Ni, a coarser mesh of k-points may change the gradient by up to a quarter, or by 0.04 × 10²¹ V/m² where it is small."]}, "run_times": {"this_property": ["Our DFT code, r²SCAN single point with electric field gradients (5 atoms, 3,969 k-points, spin-polarised): 65 s on 16 vCPUs (AMD EPYC).", "Our DFT code, r²SCAN single point with electric field gradients (5 atoms, 1,944 k-points, spin-polarised): 2.0 min on 4 vCPUs (AMD EPYC).", "Our DFT code, r²SCAN single point (5 atoms, 1,024 k-points, spin-polarised): 99 s on 4 vCPUs (AMD EPYC).", "Together these used 32 vCPU-minutes."]}}